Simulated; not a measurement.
{"formula": "C6H4Cl2CuN2S", "space_group": "P2_1/m", "property": "refractive index and optical absorption", "method": {"name": "r²SCAN+rVV10 by independent particles, moved to HSE06's gap, without excitons, local fields, phonons or spin–orbit coupling", "program": "dft", "known_error": "We have no test on magnets, and in our tests on 54 other crystals with direct gaps over 1.2 eV, it missed the refractive index measured below the gap by 3% on average."}, "notes": ["The onsets share the error of HSE06's gap. In our tests on 44 magnetic insulators of 3d metals, HSE06 missed the measured gap, mostly an edge of absorption, by 0.7 eV on average, and was usually too wide.", "Coordinates of k are in the reciprocal axes of the conventional cell.", "The remaining notes are on the crystal's structure and ground state.", "r²SCAN binds monovalent Cu in halides too weakly against divalent Cu and the metal, by 0.3 to 0.5 eV for each Cu atom in our tests against measurement. So it makes the real CuCl, CuBr and CuI unstable, and halides with less Cu too stable.", "Without a U, the gap in r²SCAN+rVV10 of a compound with moments on an open d shell can be several times too narrow.", "r²SCAN+rVV10 can choose the wrong magnetic order, or give one to a crystal that really has none."], "caution": "Some of these results are doubtful; see the notes after them.", "structure": {"cell": {"a": 3.681, "b": 12.391, "c": 8.694, "beta": 98.87}, "sites": [["Cu", "2a", 0, 0, 0], ["C", "4f", 0.0033, 0.1342, 0.6321], ["C", "4f", 0.0316, 0.692, 0.2315], ["C", "4f", 0.0471, 0.1928, 0.5026], ["N", "4f", 0.0638, 0.6516, 0.0898], ["H", "4f", -0.0015, 0.0471, 0.6329], ["H", "4f", 0.083, 0.1511, 0.3965], ["S", "2e", 0.9037, 0.25, 0.0304], ["Cl", "4f", 0.4642, 0.0607, 0.1831]], "relaxed_in": "r²SCAN+rVV10", "starting_structure": "a measured one from the Crystallography Open Database"}, "values": {"refractive_index_at_long_wavelengths": 2.0, "electronic_permittivity": 4.0, "refractive_index_at_589_nm": 2.1, "refractive_index_at_589_nm_by_polarisation": {"perpendicular to the bc plane": 1.81, "along b": 2.14, "along c": 2.32}, "birefringence_at_long_wavelengths": 0.437, "birefringence_at_589_nm": 0.505, "abbe_number": null, "onset_of_direct_absorption_at_1_per_μm_eV": 2.73, "onset_above_band_gap_eV": 0.23, "onset_of_direct_absorption_at_10_per_μm_eV": 3.92, "direct_absorption_at_589_nm_per_μm": 0, "efficiency_of_an_ideal_solar_cell_0.5_μm_thick_by_direct_absorption_percent": 7.3}, "ground_state": {"method": "r²SCAN+rVV10", "program": "dft", "energy_above_hull_meV_per_atom": 264, "magnetic_order": "antiferromagnetic"}, "notes_on_the_results": {"notes": ["Every transition is moved up by 1.41 eV, which makes the least direct gap 2.71 eV, as in HSE06. The band gap in HSE06 is 2.50 eV, and without phonons nothing is absorbed between the two.", "The transition across r²SCAN+rVV10's least direct gap, at the zone-boundary point k = (0, 0.5, 0), is forbidden or nearly so: its Kane energy 2|p|²/m is under 0.01 eV. The first transition at that point whose mean Kane energy is 1 eV or more lies 1.93 eV higher.", "Some polarisation reaches 1 per μm at 2.71 eV, and at 2.93 eV all of them do, a spread of 0.22 eV. The first polarisation lies nearly perpendicular to the bc plane and the last at 10° from c, 90° apart.", "Up to 10 eV, the mean ε₂, smoothed, has peaks of 0.71 at 3.0 eV, 5.1 at 4.5 eV, 0.89 at 5.8 eV and 6.0 at 6.8 eV.", "The mean index rises by 0.1122 from 656 to 486 nm, for an Abbe number of 9.8, which doesn't count, since the crystal absorbs at or near those wavelengths.", "Sunlight (AM1.5G) offers 6.2 mA/cm² above the band gap of 2.50 eV, of which a film 500 nm thick on a mirror, with no reflection at its front, absorbs 3.6 by direct transitions. With only the radiative loss of a perfect absorber with that gap, a film's efficiency would be 7.3%. That is as uncertain as the absorption near the edge.", "The shift exceeds the gap that it corrects, so the strength of the absorption near the edge is uncertain. Where that absorption is strong, the index is uncertain too, even at long wavelengths. In a magnet one shift for all transitions is crude, and those within an ion's own shell, which colour many such crystals, are missing. Local fields would lower the index and the absorption most for light polarised perpendicular to its layers. In our tests on four layered semiconductors, that index less the one within the layers was 0.2 to 0.6 too high, so a large birefringence may be half the real one, and a small one many times too small or of the wrong sign."]}, "run_times": {"this_property": ["HSE06 single point with band energies (32 atoms, 20 k-points, bands at 7 k-points, spin-polarised): 79 s on 16 vCPUs (AMD EPYC).", "r²SCAN+rVV10 single point with independent-particle optics, 2 runs (32 atoms, 96 k-points, spin-polarised): 79 s (1 k-point for the optics, 40 empty bands) and 20 min (88 empty bands) on 16 vCPUs (AMD EPYC).", "Together these used 6.0 vCPU-hours."]}}